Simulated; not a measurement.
{"formula": "Y2GeSb", "space_group": "Cmcm", "property": "optical response and colour of a metal", "method": {"name": "r²SCAN+rVV10", "program": "dft", "known_error": "In our tests on 21 metals, its reflectance near 633 nm missed the measured one by 4 percentage points in the median, but by 19 to 28 in copper, TiN and AuAl₂, and in an earlier test by 38 in VN."}, "notes": ["The spectrum is that of independent particles, without local fields or spin–orbit coupling. The free electrons' damping isn't calculated, but taken as 0.1 eV. The transitions between bands are smeared by 0.1 eV, and their lifetimes, which would smooth peaks and dips, are left out.", "A reflectance is a flat surface's at normal incidence, and the colour is that of its mirror reflection in daylight. They and ε are means over polarisations. The film is free-standing and has that mean ε, and the sunlight is AM1.5G. The sphere is far smaller than the wavelength, and a value for a range is a mean over photon energy. The dip is the lowest clear local minimum from 390 to 750 nm, and its place is only rough.", "The lowest plasmon is taken as the first energy at which ε₁ rises through zero with an ε₂ under 2, or under 5 if that zero is sharp. The strongest peak of energy loss can lie far higher. Over 8 eV ε₁ often grazes zero, so the plasmon can be many eV wide, and another zero could have counted. Its energy hasn't been tested against measurement."], "structure": {"cell": {"a": 4.349, "b": 23.133, "c": 4.155}, "sites": [["Y", "4c", 0, 0.0604, 0.25], ["Y", "4c", 0, 0.3221, 0.25], ["Ge", "4c", 0, 0.4576, 0.25], ["Sb", "4c", 0, 0.1887, 0.25]], "relaxed_in": "r²SCAN+rVV10", "starting_structure": "a calculated one from the Alexandria database"}, "values": {"unscreened_plasma_energy_of_free_electrons_eV": 2.6, "least_unscreened_plasma_energy_over_polarisations_eV": 1.79, "polarisation_of_plasmon_and_onset": "along c", "lowest_plasmon_eV": 15.2, "interband_onset_eV": null, "reflectance_percent": {"450 nm": 45, "550 nm": 42, "633 nm": 41, "650 nm": 40}, "permittivity_at_633_nm": {"ε1": 8.8, "ε2": 13}, "dip_in_reflectance": {"wavelength_nm": 740, "reflectance_percent": 38}, "interband_ε2": {"0.5 eV": 24, "0.75 eV": 21, "1 eV": 19, "1.25 eV": 17, "1.5 eV": 13, "2 eV": 13, "3 eV": 14, "5 eV": 9.1}, "colour_CIELAB": {"L*": 71, "a*": -1, "b*": -3, "C*": 3}, "sunlight_absorbed_by_an_opaque_piece_percent": 55, "daylight_through_a_10_nm_film_percent": 31, "width_of_hyperbolic_range_eV": 0.0, "absorption_of_a_small_sphere_in_water_um2_per_um3": {"400 to 700 nm": 12, "700 to 1350 nm": 6.7}, "mean_interband_ε2_from_800_to_2500_nm": 19}, "ground_state": {"method": "r²SCAN+rVV10", "program": "dft", "energy_above_hull_meV_per_atom": 70, "magnetic_order": "none"}, "notes_on_the_results": {"notes": ["The free electrons' plasma energy is 2.60 eV (1.8 along a, 2.3 along b and 3.4 along c). The plasmon is given for light polarised along c, where the crystal conducts best. That polarisation's ε₁ first rises through zero at 0.81 eV, but with an ε₂ of 19 that is too damped to count as a plasmon. The lowest zero that is sharp, or has little loss, is the plasmon at 15.20 eV.", "Up to 8 eV, the mean ε₂ of the transitions between bands has a local peak of 15 at 2.5 eV. For light polarised along c, the ε₂ of the transitions between bands is already over 1 at 0.3 eV, the lowest energy that is looked at, so no onset is given. A clear window, in which it stays under 1 just above the plasmon, is looked for only where the plasmon lies under 5 eV.", "At 633 nm, depending on the polarisation, it reflects 37% along a, 42% along b and 43% along c, a contrast of 6 points.", "The absorption of a small sphere of it in water has no strong, clear peak between 0.5 and 5 eV, but rises to 51 μm² per μm³ by 5 eV. The sphere's plasmon needs ε₁ near −3.5 and a small ε₂.", "From 4.54 eV to 5.15 eV, ε₁ is negative for one polarisation and positive for another, and that is the widest of several such stretches. But to count as hyperbolic it has to be larger in size than ε₂ in both, and no such range is 0.05 eV wide. Within that stretch it comes nearest at 4.68 eV, where ε is 0.75 + 9.2i along a, −0.54 + 8.8i along b and 0.58 + 8.7i along c."]}, "run_times": {"this_property": ["r²SCAN+rVV10 single point with independent-particle optics (8 atoms, 280 k-points, 140-point k-mesh for the optics, 130 bands, k·p interpolation between the k-points): 2.0 min on 4 vCPUs (AMD EPYC)."]}}